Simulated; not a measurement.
{"property": "binding of a point defect to a dislocation", "host": "Si", "host_structure": "diamond-cubic", "dislocation": "90° Shockley partial", "burgers_vector": "1/6⟨112⟩, 2.22 Å long", "line": "⟨110⟩", "glide_plane": "{111}", "form": "glide set, with the single-period reconstruction, which in r²SCAN lies 0.06 eV/Å above the lowest form found", "defect": "interstitial Ru", "series": ["Interstitials at the 90° Shockley partial (single period) in Si, by defect", "Interstitial Ru at the dislocations of Si, by dislocation", "Interstitial Ru at the 90° Shockley partial (single period) in diamond-cubic elements, by host"], "definition": "The defect's energy in the perfect crystal less that at its best place found at the core, each over the same cell without it, so that a positive value means attraction. The defect is defined by the atoms added and removed, and may take any shape. The main value has the Fermi level at the middle of each method's own gap, and on each side the charge that HSE06 makes stable there, among those found. The cores' own bands keep their filling.", "cell": "A periodic cell of 576 atoms, 15.4 Å long along the line, has two straight dislocations of opposite sign, joined by a ribbon of intrinsic stacking fault. Each lies 19 Å from the nearest other, and the cell was strained to cancel its mean stress, except along the line. One dislocation takes the defect.", "method": "Plane-wave PAW DFT in our DFT code, at 0 K, with no vibrations or spin–orbit coupling. Every run has a cutoff of 330 eV (the middle of its fade, and below the program's default for many elements) and Gaussian smearing of 0.01 eV. r²SCAN relaxed the structures, at its own lattice. The values in HSE06 and a dielectric-dependent r²SCAN hybrid (8.5% exact exchange, which is 1/ε∞ in r²SCAN) are single points on those. Each supercell's energy follows our DFT code's search for lower electronic states, magnetic ones included. The reference is a perfect supercell of 576 atoms with the same length along the line. Forces are under 0.02 eV/Å, at the k-point (¼, ¼, ¼). Charged cells have Kumagai and Oba's correction, with r²SCAN's static permittivity (a mean of 11.7), and the two cells are aligned by the potential at the atoms farthest from the cores. A charge counts only where our own test finds its carriers bound to the defect, and not spread through the cell or along a core. A carrier that only a hybrid's own relaxation would trap is missed.", "search": "At the core the learned potential PET-MAD made 96 relaxations, from unlike hollows and other places and from random leaps. At each charge of the main search another learned potential relaxed 76 starts. In 200 more in all, the interstitial had changed places with a near atom. DFT relaxed 18 structures: the lowest of those, and at other charges its own lowest. The perfect crystal was searched likewise, with 5 in DFT.", "known_errors": "This kind of calculation missed its small check against measurements. In Si, r²SCAN binds neutral O 44% and neutral B 90% more strongly than measured, and neutral Au 53% more weakly, though measurements average over sites. A weaker check of sites, mostly against images of nitride alloys, passed with 9 of 10: in eight cases in GaN, AlN and diamond (four from one experiment) r²SCAN puts the solute on the observed side of the core, as its size alone would, and in GaN it picks the dislocation that gathers more Al, but not the one that gathers more Mg. Binding energies in other hosts, and the charge levels, are unchecked. In 15 repeats, a cell with 1.8 times the atoms changed r²SCAN's binding by 0.025 eV (3%) on average, and by up to 0.08 eV (20%) for a charged dopant in GaAs. In 5, a longer line changed it by 0.016 eV (1%) on average. In 29 random cases, two searches from different seeds, one twice as wide and neither with exchanges of atoms, gave main values within 0.05 eV in 25. For a vacancy and an interstitial in SiC they differed by 0.6 and 0.7 eV (19 and 66%). In 6 cases the energy at some charge differed by over 0.1 eV, so the other charges and the levels are less sure. On 67 bindings in 14 semiconductors, r²SCAN in VASP differed by 0.024 eV (2%) on average, and at most by 0.18 eV (43%), for Cu in InP. That leaves out five in which VASP ended in another spin state, and those in which it gave no value. In 58 tests of r²SCAN, PBEsol and RPBE on small cells, these settings gave forces within 0.5% of those at 600 eV with the default cores.", "charge": {"at_the_core": 0, "in_the_perfect_crystal": 0}, "binding_energy_eV": {"r²SCAN": 1.14, "HSE06": 1.14, "dielectric-dependent r²SCAN hybrid": 1.14}, "agreement": "All find attraction. They span 0.00 eV, or 0% of their mean size.", "by_charge": {"+2": {"r²SCAN at the core": "7 Si at 2.25–2.69 Å, 0.0 μB, but not stable while the clean core is neutral, so the core itself may hold these carriers", "r²SCAN in the perfect crystal": "not calculated"}, "+1": {"r²SCAN at the core": "7 Si at 2.24–2.68 Å, 1.0 μB, but not stable while the clean core is neutral, so the core itself may hold these carriers", "r²SCAN in the perfect crystal": "10 Si at 2.45–2.74 Å, 1.0 μB"}, "0": {"r²SCAN at the core": "8 Si at 2.30–2.68 Å, 0.0 μB", "r²SCAN in the perfect crystal": "10 Si at 2.44–2.72 Å, 2.0 μB", "binding_eV": {"r²SCAN": 1.14, "HSE06": 1.14}}, "−1": {"r²SCAN at the core": "8 Si at 2.31–2.65 Å, 1.0 μB, but not stable while the clean core is neutral, so the core itself may hold these carriers", "r²SCAN in the perfect crystal": "10 Si at 2.45–2.71 Å, 1.0 μB"}, "−2": {"r²SCAN at the core": "8 Si at 2.30–2.68 Å, 0.0 μB, but not stable while the clean core is neutral, so the core itself may hold these carriers", "r²SCAN in the perfect crystal": "10 Si at 2.45–2.69 Å, 0.0 μB, and metastable, as freeing carriers to a band gains 0.21 eV"}}, "charge_levels": {"about": "Transitions between the charges that count, in eV above the perfect crystal's valence edge, so with no shallow, hydrogen-like ones. HSE06 has only the charges that r²SCAN makes stable, or nearly so, in or near its gap, at the core or in the crystal. The core's are given only within the window in which the clean core stays neutral, as judged by the clean array's bands and by opening a bond to trap two carriers.", "r²SCAN": {"crystal's_gap": 0.77, "in_the_perfect_crystal": {"0/−1": 0.77}, "window": [0.08, 0.59], "at_the_core": "none found", "binding_eV_with_the_Fermi_level_at_the_window's_ends": [1.14, 1.14]}, "HSE06": {"crystal's_gap": 1.15, "in_the_perfect_crystal": {"+1/0": 0.12, "0/−1": 1.14}, "window": [0.1, 0.98], "at_the_core": "none found", "binding_eV_with_the_Fermi_level_at_the_window's_ends": [1.12, 1.17]}}, "by_place": {"about": "r²SCAN's binding at each unlike place that it relaxed, with the charge 0 there and in the perfect crystal.", "columns": ["x from the core's middle (Å)", "y", "the clean site's volume (% over the crystal's)", "nearest atoms", "binding (eV)"], "rows": [[-0.6, -1.4, -1.7, "8 Si at 2.30–2.68 Å, with 0 μB, for 2 in the crystal", 1.14], [-0.6, -1.3, -1.7, "8 Si at 2.32–2.71 Å, with 0 μB, for 2 in the crystal", 0.99], [0.1, 1.1, 1.8, "7 Si at 2.32–2.61 Å, with 0 μB, for 2 in the crystal", 0.86], [0.2, 1.2, 2.7, "7 Si at 2.24–2.75 Å, with 0 μB, for 2 in the crystal", 0.7]]}, "structures_in_r²SCAN": {"about": "Of the main states. Atoms are given in Å from the guest, with z along the line, and at the core y normal to {111}. The crystal's nearest neighbours are 2.36 Å apart. An interstitial's clean site is the six nearest atoms of the clean cell. A Löwdin charge depends on its basis, and suits only a comparison of the two places.", "clean_core": {"period_ang": 3.85, "in_7.70_ang_of_line": {"rings_of_3_4_5_or_7_atoms": {"5": 2, "7": 6}, "atoms_without_their_four_usual_neighbours": {}}, "shortest_and_longest_bonds_ang": {"Si–Si": [2.31, 2.45]}, "least_and_greatest_bond_angle_deg": [97, 134]}, "at_the_core": {"ang_from_the_core's_middle": 1.5, "side": "the extra half-plane's (compressed)", "clean_site's_Voronoi_volume_percent_over_the_crystal's": -1.7, "electron's_potential_energy_at_the_clean_site_over_the_far_atoms'_eV": 0.01, "nearest_atoms": "8 Si at 2.30–2.68 Å", "host_atoms_that_moved_over_0.3_bonds": 0, "Lowdin_charge_e": 0.12, "moment_added_to_the_cell_muB": 0.0, "atoms": ["Ru 0.00 0.00 0.00", "Si 2.04 0.99 0.41", "Si -0.93 0.91 1.92", "Si 0.06 -2.34 0.09", "Si -0.21 0.81 -2.20", "Si -1.64 1.82 -0.06", "Si -0.93 -1.46 -1.90", "Si 2.24 -1.34 0.21", "Si -0.98 -1.43 2.03", "Si 3.04 1.88 -1.50", "Si 1.94 0.88 -3.28", "Si -3.88 1.10 0.00", "Si 2.70 1.83 2.47", "Si -3.15 -2.09 -1.84"]}, "in_the_perfect_crystal": {"nearest_atoms": "10 Si at 2.44–2.72 Å", "host_atoms_that_moved_over_0.3_bonds": 0, "Lowdin_charge_e": 0.22, "moment_added_to_the_cell_muB": 2.0, "guest's_Hirshfeld_moment_muB": 0.96, "relaxation_volume_from_the_cell's_pressure_ang3": 2.2, "atoms": ["Ru 0.00 0.00 0.00", "Si 1.15 -0.81 -1.99", "Si -2.30 -0.81 0.00", "Si 0.00 2.44 0.00", "Si 1.15 -0.81 2.00", "Si -1.11 -1.57 -1.92", "Si 1.11 1.57 -1.92", "Si 2.22 -1.57 0.00", "Si -2.22 1.57 0.00", "Si -1.11 -1.57 1.93", "Si 1.11 1.57 1.93"]}}, "run_times": ["r²SCAN relaxation of the host alone in the dipole's cell, with a search for lower electronic states, in our DFT code (576 atoms): 340 s on 32 vCPUs (AMD EPYC).", "a search of a defect's sites and shapes, with the learned potential PET-MAD, 2 runs (576 atoms): 326 to 472 s each on 16 vCPUs (AMD EPYC).", "r²SCAN relaxation of the defect in the dipole's cell, with a search for lower electronic states, in our DFT code, 18 runs (577 atoms): 46 to 108 s each on one H100.", "relaxations with a learned potential, and not DFT, 18 runs (577 atoms): 5 to 19 s each on one shared H100.", "r²SCAN relaxation of the host after the guest has left, in the dipole's cell, with a search for lower electronic states, in our DFT code, 2 runs (576 atoms): 29 to 36 s each on one H100.", "HSE06 single point of the defect in the dipole's cell, with a search for lower electronic states, in our DFT code, 4 runs (577 atoms): 58 to 144 s each on one H100.", "HSE06 single point of the host alone in the dipole's cell, with a search for lower electronic states, in our DFT code (576 atoms): 47 s on one H200.", "r²SCAN relaxation of carriers that the clean core traps, in the dipole's cell, with a search for lower electronic states, in our DFT code, 2 runs (576 atoms): 328 to 1,663 s each on 32 vCPUs (AMD EPYC).", "dielectric-dependent r²SCAN hybrid single point of the defect in the dipole's cell, with a search for lower electronic states, in our DFT code (577 atoms): 76 s on one H100.", "dielectric-dependent r²SCAN hybrid single point of the host alone in the dipole's cell, with a search for lower electronic states, in our DFT code (576 atoms): 59 s on one H200.", "r²SCAN relaxation of the host alone in the perfect supercell, with a search for lower electronic states, in our DFT code (576 atoms): 321 s on 32 vCPUs (AMD EPYC).", "r²SCAN relaxation of the defect in the perfect supercell, with a search for lower electronic states, in our DFT code, 5 runs (577 atoms): 922 to 3,209 s each on 32 vCPUs (AMD EPYC).", "HSE06 single point of the defect in the perfect supercell, with a search for lower electronic states, in our DFT code, 3 runs (577 atoms): 126 to 230 s each on one H200.", "HSE06 single point of the host alone in the perfect supercell, with a search for lower electronic states, in our DFT code (576 atoms): 47 s on one H100.", "HSE06 single point of the defect in the perfect supercell, with a search for lower electronic states, in our DFT code (577 atoms): 71 s on one H100.", "dielectric-dependent r²SCAN hybrid single point of the defect in the perfect supercell, with a search for lower electronic states, in our DFT code (577 atoms): 72 s on one H200.", "dielectric-dependent r²SCAN hybrid single point of the host alone in the perfect supercell, with a search for lower electronic states, in our DFT code (576 atoms): 56 s on one H200."]}